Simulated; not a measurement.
{"formula": "C27H34N6RuSi3", "space_group": "R3", "property": "Mössbauer parameters", "of": {"nucleus": "99Ru"}, "method": {"name": "r²SCAN+rVV10", "program": "dft", "known_error": "In our tests its isomer shifts missed 11 measured ones by 0.06 mm/s on average, of a range of 1.9."}, "notes": ["The parameters are for atoms at rest. Velocities are for the γ ray of 89.4 keV. The coupling is eQVzz, for the excited level's tabulated quadrupole moment Q of +231 mb (Stone, IAEA, INDC(NDS)-0833, 2021).", "The isomer shift is against Ru metal, from the density at the nucleus by a straight line that is fitted to the measured shifts of 11 sites. Four of those are complex ions, which we calculated in salts of our own choice. We haven't compared this nucleus's calculated couplings with measured ones.", "The remaining notes are on the crystal's structure and ground state.", "In a crystal of molecules, the gap in r²SCAN+rVV10 was typically 35 to 45% narrower than by G₀W₀ in our tests."], "values": {"sites": {"Ru": {"isomer_shift_mm_per_s": -0.26, "quadrupole_coupling_mm_per_s": 0.53, "Vzz_1e21_V_per_m2": 6.81, "asymmetry": 0, "Vzz_axis": "along c (towards a neighbouring H)"}}}, "structure": {"cell": {"a": 15.088, "c": 10.957}, "sites": [["N", "9b", 0.0412, 0.8131, 0], ["N", "9b", 0.0434, 0.1336, 0.1296], ["H", "3a", 0, 0, 0.8639], ["H", "9b", 0.0299, 0.6776, 0.925], ["H", "9b", 0.0926, 0.904, 0.7402], ["H", "9b", 0.1035, 0.421, 0.0395], ["H", "9b", 0.1108, 0.6694, 0.3856], ["H", "9b", 0.1083, 0.4147, 0.5343], ["H", "9b", 0.1259, 0.0981, 0.6812], ["H", "9b", 0.1424, 0.39, 0.3126], ["H", "9b", 0.1381, 0.3857, 0.679], ["H", "9b", 0.1516, 0.6878, 0.1108], ["H", "9b", 0.1457, 0.0745, 0.2546], ["H", "9b", 0.1601, 0.3325, 0.546], ["Ru", "3a", 0, 0, 0.0067], ["Si", "9b", 0.1512, 0.1146, 0.9067], ["C", "9b", 0.0052, 0.6047, 0.6636], ["C", "9b", 0.0105, 0.8499, 0.747], ["C", "9b", 0.0134, 0.4635, 0.9279], ["C", "9b", 0.0176, 0.5207, 0.826], ["C", "9b", 0.0287, 0.2306, 0.295], ["C", "9b", 0.0919, 0.8718, 0.0982], ["C", "9b", 0.1244, 0.7405, 0.0921], ["C", "9b", 0.1456, 0.0053, 0.2285], ["C", "9b", 0.1636, 0.4013, 0.584]], "relaxed_in": "r²SCAN+rVV10", "starting_structure": "a measured one from the Crystallography Open Database"}, "ground_state": {"method": "r²SCAN+rVV10", "program": "dft", "energy_above_hull_meV_per_atom": 205, "magnetic_order": "none"}, "notes_on_the_results": {"notes": ["By Löwdin's projections, Ru's d orbitals hold 7.41 electrons, and dxy + dx²−y² − (dxz + dyz)/2 − dz² is +0.34, with z along the axis of Vzz. These counts move charge from anions to cations, so they compare only between sites with like neighbours, and to about 0.03 electron. A positive imbalance makes Vzz more positive, but uneven p orbitals, which aren't counted, often outweigh it."]}, "run_times": {"this_property": ["r²SCAN+rVV10 single point with electric field gradients (71 atoms, 4×4×4 k-mesh): 18 s on 16 vCPUs (AMD EPYC).", "r²SCAN+rVV10 single point (71 atoms, 4×4×4 k-mesh): 55 s on 16 vCPUs (Intel Xeon).", "Together these used 19 vCPU-minutes."]}}